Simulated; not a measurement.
{"material": "amorphous As₅Se₆₃Te₃₂", "nominal_atomic_percent": {"As": 5.0, "Se": 63.0, "Te": 32.0}, "how_its_cells_were_made": "A learned potential (a NEP) cooled 6 melts of about 100 atoms (starting temperature 1200 K) at 0.7 K/ps, under 0.3 GPa, and another, PET-MAD, annealed them. VASP, in r²SCAN+rVV10 without spin, then relaxed each glass's atoms and volume at 0 K. The melts were cooled under a load, which was chosen to bring six trial glasses near their measured densities. So fast a quench leaves more disorder than a real glass has, and the composition may really crystallise or unmix.", "cells": 6, "density": {"method": "The volume that VASP's r²SCAN+rVV10 gave after the learned potential's quench.", "known_error": "It was about 4% under the measured density in 32 chalcogenide glasses and films.", "g_per_cm3": 4.89}, "thermal_conductivity": {"method": "Calculated by the harmonic theory of Allen and Feldman, in r²SCAN+rVV10 without spin, by our plane-wave PAW DFT code. That relaxed each cell's atoms again at its volume, to 0.003 eV/Å, and found its force constants by perturbation theory, at 300 eV and Γ. They were interpolated to 4×4×4 wavevectors, with the long-ranged forces of the Born charges. Those forces are left out in cells 2, 3, 4 and 5, where the filled and empty levels at that k-point, which may be a defect's, lie within 0.5 eV, and the levels there are smeared by 0.05 eV. A mode's diffusivity sums its couplings to the others by the heat flux, and we gave that sum's delta function a Gaussian's standard deviation of 0.3 to 0.31 meV, which is four spacings of the lower half of the modes. The modes have Bose–Einstein statistics, and the structure is frozen at every temperature. Anharmonicity, the long free paths of sound waves, any electrons' heat and a film's interfaces are left out.", "known_error": "It usually reads low, and it failed its check on changes. For about 35 chalcogenide glasses and films at room temperature, it gave a median of about 0.75 of the measured value, and 0.6 to 1.15 for eight in ten. Most bulk selenides read about 0.7, as did Ge₂Sb₂Te₅, the best-measured film, while one laboratory's films and two Te-rich glasses mostly read high. It followed the changes among bulk Ge–Ga–Se glasses, but among like tellurides it did worse than assuming none. Other temperatures are unchecked, and many such glasses soften or crystallise below 600 K.", "numerical_tests": "In tests on about ten chalcogenide cells, another k-point moved the value at 300 K by up to 4%, and the recommended 500 eV by about 1% at most. Leaving out the Born charges' forces lowered it by 2 to 6%. VASP's force constants, with our own sum, gave 7% more in one cell. Twice the atoms moved GeSe₂'s by −1 ± 3%.", "cautions": ["Some of these results are doubtful; see the notes after them."], "at_300_k_w_per_m_k": 0.141, "its_standard_error_over_the_cells": 0.003, "by_cell_at_300_k_w_per_m_k": {"1": 0.151, "2": 0.135, "3": 0.135, "4": 0.147, "5": 0.136, "6": 0.144}, "thermal_diffusivity_at_300_k_mm2_per_s": 0.113, "by_temperature_w_per_m_k": {"100 K": 0.133, "150 K": 0.138, "200 K": 0.14, "250 K": 0.141, "300 K": 0.141, "400 K": 0.142, "500 K": 0.142, "600 K": 0.142}, "notes_on_the_results": {"cautions": ["In cells 2, 4, 5 and 6, some interpolated modes away from Γ are imaginary, and are left out."]}}, "minimum_thermal_conductivity": {"method": "Cahill and Pohl's formula, for comparison, with the speeds of sound from Voigt's averages of VASP's r²SCAN+rVV10 elastic constants. For those a learned potential proposed how the ions follow a strain.", "known_error": "It reads high. For about 35 chalcogenides, the value at 300 K was a median 1.3 times the measured one, and 1.1 to 2.1 for eight in ten. Such cells' Young's moduli average about 14% under the measured ones, so the speeds are probably a little low.", "longitudinal_and_transverse_speeds_km_per_s": [2.08, 1.07], "at_300_k_w_per_m_k": 0.23, "at_high_temperature_w_per_m_k": 0.23}, "thermodynamics": {"method": "Our harmonic sums over the same r²SCAN+rVV10 modes of our DFT code, at constant volume.", "known_error": "They weren't checked against measurements. They leave out anharmonicity, expansion, the glass transition and the configurational entropy.", "heat_capacity_j_per_g_k": {"100 K": 0.205, "150 K": 0.233, "200 K": 0.245, "250 K": 0.252, "300 K": 0.255, "400 K": 0.259, "500 K": 0.261, "600 K": 0.262}, "vibrational_entropy_at_300_k_j_per_k_and_mole_of_atoms": 47.0, "zero_point_energy_mev_per_atom": 21.2}, "vibrations": {"method": "Our sums over the same harmonic r²SCAN+rVV10 modes and Allen–Feldman diffusivities of our DFT code, with the cells pooled. A participation ratio is 1 where all atoms share a mode's energy equally.", "known_error": "They weren't checked against measurements. In four cells of various glasses, VASP's wavenumbers agreed within about 5 cm⁻¹ (root mean square). So small a cell describes the lowest band poorly, and overstates a localised mode's participation ratio.", "columns": ["per cent of the modes", "their mean diffusivity in mm²/s", "per cent of the conductivity at 300 K", "their mean participation ratio at Γ", "per cent of the infrared intensity at Γ, by the Born charges of cells 1 and 6"], "by_wavenumber_per_cm": {"0 to 20": [4.3, 0.421, 16.4, 0.44, 0.9], "20 to 40": [12.3, 0.254, 28.5, 0.48, 4.3], "40 to 60": [13.8, 0.179, 22.4, 0.48, 6.1], "60 to 80": [12.8, 0.127, 14.7, 0.44, 7.7], "80 to 100": [11.0, 0.089, 8.8, 0.36, 13.9], "100 to 120": [8.5, 0.058, 4.5, 0.25, 10.9], "120 to 140": [4.4, 0.032, 1.3, 0.15, 10.7], "140 to 160": [3.4, 0.022, 0.7, 0.08, 11.6], "160 to 180": [4.5, 0.015, 0.6, 0.08, 9.1], "180 to 200": [5.9, 0.017, 0.8, 0.09, 7.4], "200 to 220": [6.0, 0.012, 0.6, 0.08, 4.8], "220 to 240": [5.3, 0.011, 0.5, 0.08, 5.4], "240 to 260": [5.2, 0.006, 0.3, 0.06, 4.3], "260 to 280": [2.4, 0.003, 0.1, 0.04, 2.6], "280 to 300": [0.3, 0.001, 0.0, 0.02, 0.4]}}, "run_times": ["r²SCAN+rVV10 relaxation, perturbation theory with a field and Allen–Feldman sums in our DFT code, 2 runs (98 to 102 atoms): 1,080 to 3,313 s each on 16 vCPUs (AMD EPYC).", "r²SCAN+rVV10 relaxation, perturbation theory and Allen–Feldman sums in our DFT code, 4 runs (98 to 102 atoms): 1,209 to 3,024 s each on 16 vCPUs (AMD EPYC)."]}